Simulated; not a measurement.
{"material": "Mo on InGaP₂(001)", "family": "semiconductors under one contact", "design": {"semiconductor": "InGaP2", "face": "(001)", "contact": "Mo"}, "name": "Mo on InGaP₂(001)", "semiconductor": "InGaP2", "semiconductor_face": "(001)", "contact": "Mo", "contact_structure": "bcc", "contact_space_group": "Im-3m", "spin": "none, so any magnetic order is left out", "terminating_element": null, "segregated_element": null, "method": "Periodic cells of alternating semiconductor and contact, each with two interfaces and its own orientation of the contact, which takes the strain. The learned potential PET-MAD chose each cell's endings and arrangement. Our DFT code then relaxed all but the semiconductor's middle in r²SCAN (PAW, 480 eV). A barrier joins r²SCAN's Fermi level to the bulk's HSE06 band edges through the electrostatic potential in that middle, with spin–orbit coupling in the valence edge. It and the interface energy are means of the cell's two interfaces. The interface energy is against the bulk semiconductor and the strained contact, whose strain energy is the learned potential's, at the chemical potentials given, which are in the middle of any range that is left free, and against the pure element for any added atoms. That with no reservoir has each cell at the potentials that favour it least, of those that the two crystals allow with the difference between the two mixed elements held as given. A relaxation has settled once its forces are under 0.12 eV/Å and the next step promises under 0.03 eV, or once they are under 0.35 eV/Å and two steps have gained under 0.03 eV.", "check_against_measurements": {"summary": "The calculated electron barriers were compared with 84 published values, for cleanly laid metals and a few silicides on 16 semiconductors, and their difference between two semiconductors under one contact was 0.42 eV off (root mean square), or 0.38 eV without two partly finished cases. Diamond, SiC, GaN and ZnO were then set aside, as their barriers had been 0.6 to 1.2 eV off in separate checks of changing the contact, and on the other eleven it was 0.30 eV off, against 0.58 eV for predicting none, with barriers that were 0.16 eV too low on average, and nearly 0.4 eV on ZnS, ZnTe and CdTe. The difference between two contacts on one III–V crystal was worse than predicting none, and so was that between two nitrides or other such compounds on Si or Ge. On Ge, counting a later comparison, six of the seven contacts that were calculated under 0.35 eV measure 0.49 to 0.60. The ordered alloys, InAs, GaSb, AlSb, AlP, BP, BAs, BeTe, CdSe, the polar faces of CdS, compound contacts on any of these but Si and Ge, hole barriers, interface energies and the effect of changing the face are unchecked.", "properties": {"electron barrier": {"bar": "missed, with an error in a change of 0.42 eV, against a bar of 0.40 and 1.50 for predicting no change, once two partly finished cases are counted", "least_change_taken_as_resolved": "0.45 eV"}}, "failed": {"a barrier's change between two contacts on one III–V crystal": "an error in a change of 0.22 eV, against a bar of 0.40 and 0.17 for predicting no change", "a barrier's change between two nitrides or other such compounds on Si or Ge": "an error in a change of 0.36 eV, against a bar of 0.40 and 0.26 for predicting no change"}}, "notes": ["with one cell, the barrier is that of the arrangement found, and another search could give a different one", "every interface is clean and at 0 K; the search lets the outer 3 to 4 Å of each crystal mix, which for a reactive metal can take up most or all of the contact, as that may be only 11 Å thick", "the search is short and can miss the lowest arrangement, and the barriers have no image lowering or band bending", "the k-mesh is shifted to leave out the zone's centre, so states at a band's very edge aren't sampled; a negative barrier means that the Fermi level lies in the band, and its size is rough", "VASP supplied the band edges' small steps from the k-mesh to the true extrema, and the spin–orbit shift", "the two mixed elements' chemical potentials differ as the energies of formation of InP and GaP do, or as nearly as the contact allows", "InGaP₂ is an ordered crystal, which stands for the alloy with equal parts"], "caution": "Some of these results are doubtful; see the notes after them.", "electron_barrier_eV": 0.99, "hole_barrier_eV": 0.74, "hse06_band_gap_eV": 1.73, "interface_energy_J_per_m2": 0.65, "interface_energy_with_no_reservoir_J_per_m2": 0.83, "values_are": "means over the cells", "cells_without_a_result": 0, "barrier_standard_error_eV": 0.14, "barrier_standard_error_is": "from the 0.14 eV by which such a contact's cells usually scatter", "chemical_potentials_against_the_elements_eV": {"In": -0.35, "Ga": -0.64, "P": -0.35, "Mo": 0.0}, "cells": [{"contact_face": "(100)", "contact_strains_percent": [0.4, 0.4], "area_angstrom2": 80.1, "formula": "Ga17In20Mo64P42", "electron_barrier_eV": 0.99, "hole_barrier_eV": 0.74, "interface_energy_J_per_m2": 0.65, "depth_of_the_deepest_atom_whose_bonding_differs_from_the_bulks_angstrom": 4.3, "k_mesh": [4, 4, 1], "largest_force_eV_per_angstrom": 0.099, "relaxation_settled": true, "thickest_mixed_layer_angstrom": 0.0, "contact_atoms": 64, "contact_atoms_over_3.6_angstrom_from_the_semiconductors": 34, "structure_from_the_learned_potential": {"lattice_angstrom": [[4.002, 8.004, 0.0], [-8.004, 4.002, 0.0], [-1.676, 4.649, 34.613]], "species": ["Mo", "Mo", "Mo", "Mo", "Mo", "Mo", "Mo", "Mo", "Mo", "Mo", "Mo", "Mo", "Mo", "Mo", "Mo", "Mo", "Mo", "Mo", "Mo", "Mo", "Mo", "Mo", "Mo", "Mo", "P", "P", "P", "P", "P", "P", "In", "In", "In", "In", "In", "P", "P", "P", "P", "P", "Ga", "Ga", "Ga", "Ga", "Ga", "P", "P", "P", "P", "P", "In", "In", "In", "In", "In", "P", "P", "P", "P", "P", "Ga", "Ga", "Ga", "Ga", "Ga", "P", "P", "P", "P", "P", "In", "In", "In", "In", "In", "P", "P", "P", "P", "P", "Ga", "Ga", "Ga", "Ga", "Ga", "P", "P", "P", "P", "P", "In", "In", "In", "In", "In", "Ga", "Ga", "P", "P", "P", "P", "P", "P", "Mo", "Mo", "Mo", "Mo", "Mo", "Mo", "Mo", "Mo", "Mo", "Mo", "Mo", "Mo", "Mo", "Mo", "Mo", "Mo", "Mo", "Mo", "Mo", "Mo", "Mo", "Mo", "Mo", "Mo", "Mo", "Mo", "Mo", "Mo", "Mo", "Mo", "Mo", "Mo", "Mo", "Mo", "Mo", "Mo", "Mo", "Mo", "Mo", "Mo"], "cartesian_positions_angstrom": [[0.031, 7.019, -16.012], [-3.964, 9.017, -16.014], [1.036, 4.02, -15.96], [-2.963, 6.027, -15.966], [-0.969, 10.009, -15.966], [3.034, 8.016, -15.965], [-1.973, 3.018, -15.929], [-5.962, 5.017, -15.933], [-0.978, 4.998, -14.442], [-2.956, 11.037, -14.442], [-4.973, 7.01, -14.428], [1.036, 9.027, -14.427], [0.034, 2.015, -14.402], [2.037, 6.016, -14.394], [-1.967, 8.016, -14.393], [-3.969, 4.017, -14.372], [0.052, 6.989, -12.946], [-3.98, 9.05, -12.95], [1.029, 4.02, -12.754], [-2.992, 5.968, -12.785], [-0.942, 10.069, -12.788], [3.049, 8.028, -12.777], [-5.959, 5.032, -12.586], [-1.974, 3.009, -12.593], [0.03, 2.019, -11.803], [-0.933, 5.11, -11.796], [-3.01, 10.934, -11.796], [-4.87, 7.177, -11.782], [0.94, 8.858, -11.782], [-3.97, 4.015, -11.669], [1.997, 5.977, -10.407], [-1.967, 9.426, -9.805], [-2.021, 6.597, -9.802], [-5.933, 5.611, -9.762], [-2.063, 2.408, -9.762], [0.111, 6.04, -8.458], [-4.109, 9.975, -8.47], [0.003, 2.003, -8.313], [-3.962, 5.976, -8.24], [-0.035, 10.051, -8.238], [-4.001, 4.011, -6.915], [-4.052, 8.048, -7.036], [-0.044, -0.062, -7.072], [0.046, 4.069, -7.07], [0.057, 7.974, -7.037], [-6.05, 3.999, -5.713], [1.995, 4.009, -5.705], [2.012, 7.997, -5.703], [-1.95, 4.004, -5.713], [-1.996, 8.004, -5.753], [-2.001, 10.005, -4.164], [-6.003, 6.003, -4.164], [2.001, 6.003, -4.164], [-2.001, 2.001, -4.164], [-2.001, 6.003, -4.164], [0.0, 10.005, -2.616], [-4.002, 6.003, -2.616], [-4.002, 10.005, -2.616], [0.0, 2.001, -2.616], [0.0, 6.003, -2.616], [-4.002, 4.002, -1.308], [-4.002, 8.004, -1.308], [0.0, 0.0, -1.308], [0.0, 4.002, -1.308], [0.0, 8.004, -1.308], [-6.003, 4.002, 0.0], [2.001, 4.002, 0.0], [2.001, 8.004, 0.0], [-2.001, 4.002, 0.0], [-2.001, 8.004, 0.0], [-2.001, 10.005, 1.549], [-6.003, 6.003, 1.549], [2.001, 6.003, 1.549], [-2.001, 2.001, 1.549], [-2.001, 6.003, 1.549], [0.0, 10.005, 3.098], [-4.002, 6.003, 3.098], [-4.002, 10.005, 3.098], [0.0, 2.001, 3.098], [0.0, 6.003, 3.098], [-4.002, 4.002, 4.406], [-4.002, 8.004, 4.406], [0.0, 0.0, 4.406], [0.0, 4.002, 4.406], [0.0, 8.004, 4.406], [-6.016, 3.986, 5.755], [2.017, 4.036, 5.715], [2.002, 7.995, 5.718], [-1.982, 3.999, 5.682], [-2.016, 8.04, 5.756], [-2.585, 6.004, 7.137], [-5.55, 6.035, 7.222], [1.815, 6.03, 7.278], [-2.542, 2.015, 7.163], [-1.434, 10.006, 7.338], [0.14, 5.604, 9.282], [-2.531, 4.68, 9.492], [-4.687, 10.646, 9.524], [-0.602, 8.644, 9.698], [-5.6, 3.675, 9.634], [-1.637, 1.695, 9.589], [-3.645, 7.634, 9.67], [-6.64, 6.663, 9.583], [-2.659, 9.697, 10.585], [-7.649, 4.624, 10.609], [-3.646, 2.645, 10.765], [-5.612, 8.65, 10.693], [1.407, 7.711, 10.718], [-4.699, 5.678, 10.758], [-1.666, 6.773, 10.829], [-0.573, 3.543, 10.809], [0.375, 5.662, 12.317], [-2.627, 4.673, 12.361], [-5.648, 3.654, 12.354], [-0.649, 8.67, 12.386], [-3.666, 7.689, 12.361], [-4.636, 10.663, 12.336], [-1.637, 1.635, 12.372], [-6.631, 6.644, 12.374], [-2.643, 9.668, 13.861], [-7.643, 4.661, 13.866], [-3.634, 2.67, 13.909], [-5.653, 8.671, 13.884], [1.355, 7.654, 13.886], [-1.635, 6.657, 13.923], [-4.631, 5.663, 13.903], [-0.64, 3.677, 13.906], [-3.638, 7.663, 15.492], [-2.636, 4.665, 15.484], [0.358, 5.664, 15.482], [-6.639, 6.669, 15.48], [-5.638, 3.662, 15.47], [-0.639, 8.661, 15.488], [-1.64, 1.662, 15.466], [-4.644, 10.66, 15.477], [-5.641, 8.666, 17.078], [-4.644, 5.662, 17.062], [-1.64, 6.666, 17.084], [-0.638, 3.659, 17.061], [-7.643, 4.661, 17.066], [-2.641, 9.668, 17.048], [-3.642, 2.661, 17.08], [1.364, 7.667, 17.057]]}, "structure_relaxed_in_r2scan": {"lattice_angstrom": [[4.002, 8.004, 0.0], [-8.004, 4.002, 0.0], [-1.669, 4.671, 34.493]], "species": ["Mo", "Mo", "Mo", "Mo", "Mo", "Mo", "Mo", "Mo", "Mo", "Mo", "Mo", "Mo", "Mo", "Mo", "Mo", "Mo", "Mo", "Mo", "Mo", "Mo", "Mo", "Mo", "Mo", "Mo", "P", "P", "P", "P", "P", "P", "In", "In", "In", "In", "In", "P", "P", "P", "P", "P", "Ga", "Ga", "Ga", "Ga", "Ga", "P", "P", "P", "P", "P", "In", "In", "In", "In", "In", "P", "P", "P", "P", "P", "Ga", "Ga", "Ga", "Ga", "Ga", "P", "P", "P", "P", "P", "In", "In", "In", "In", "In", "P", "P", "P", "P", "P", "Ga", "Ga", "Ga", "Ga", "Ga", "P", "P", "P", "P", "P", "In", "In", "In", "In", "In", "Ga", "Ga", "P", "P", "P", "P", "P", "P", "Mo", "Mo", "Mo", "Mo", "Mo", "Mo", "Mo", "Mo", "Mo", "Mo", "Mo", "Mo", "Mo", "Mo", "Mo", "Mo", "Mo", "Mo", "Mo", "Mo", "Mo", "Mo", "Mo", "Mo", "Mo", "Mo", "Mo", "Mo", "Mo", "Mo", "Mo", "Mo", "Mo", "Mo", "Mo", "Mo", "Mo", "Mo", "Mo", "Mo"], "cartesian_positions_angstrom": [[0.022, 7.015, -15.969], [-3.974, 9.011, -15.97], [1.028, 4.02, -15.941], [-2.97, 6.026, -15.934], [-0.974, 10.007, -15.937], [3.021, 8.012, -15.945], [-1.986, 3.018, -15.9], [-5.967, 5.015, -15.908], [-0.97, 4.999, -14.412], [-2.973, 11.031, -14.399], [-4.98, 7.014, -14.39], [1.034, 9.022, -14.395], [0.032, 2.011, -14.36], [2.029, 6.016, -14.38], [-1.974, 8.016, -14.366], [-3.976, 4.015, -14.326], [0.049, 6.979, -12.928], [-4.002, 9.055, -12.919], [1.009, 3.989, -12.786], [-3.0, 5.958, -12.773], [-0.952, 10.074, -12.775], [3.046, 8.04, -12.787], [-5.961, 5.026, -12.614], [-1.99, 3.001, -12.631], [0.024, 2.016, -11.768], [-0.951, 5.071, -11.776], [-2.998, 10.965, -11.768], [-4.874, 7.135, -11.747], [0.927, 8.889, -11.747], [-3.971, 4.013, -11.577], [2.014, 5.986, -10.386], [-1.928, 9.418, -9.821], [-2.057, 6.587, -9.822], [-5.933, 5.527, -9.753], [-2.05, 2.488, -9.759], [0.096, 6.028, -8.486], [-4.081, 9.982, -8.484], [0.007, 2.002, -8.316], [-3.967, 5.962, -8.242], [-0.018, 10.049, -8.245], [-3.997, 4.002, -6.915], [-4.049, 8.041, -7.046], [-0.043, -0.058, -7.073], [0.052, 4.063, -7.073], [0.059, 7.97, -7.049], [-6.049, 3.999, -5.713], [1.998, 4.013, -5.705], [2.013, 7.994, -5.705], [-1.947, 4.006, -5.712], [-1.996, 8.005, -5.757], [-2.001, 10.005, -4.164], [-6.003, 6.003, -4.164], [2.001, 6.003, -4.164], [-2.001, 2.001, -4.164], [-2.001, 6.003, -4.164], [0.0, 10.005, -2.616], [-4.002, 6.003, -2.616], [-4.002, 10.005, -2.616], [0.0, 2.001, -2.616], [0.0, 6.003, -2.616], [-4.002, 4.002, -1.308], [-4.002, 8.004, -1.308], [0.0, 0.0, -1.308], [0.0, 4.002, -1.308], [0.0, 8.004, -1.308], [-6.003, 4.002, 0.0], [2.001, 4.002, 0.0], [2.001, 8.004, 0.0], [-2.001, 4.002, 0.0], [-2.001, 8.004, 0.0], [-2.001, 10.005, 1.549], [-6.003, 6.003, 1.549], [2.001, 6.003, 1.549], [-2.001, 2.001, 1.549], [-2.001, 6.003, 1.549], [0.0, 10.005, 3.098], [-4.002, 6.003, 3.098], [-4.002, 10.005, 3.098], [0.0, 2.001, 3.098], [0.0, 6.003, 3.098], [-4.002, 4.002, 4.406], [-4.002, 8.004, 4.406], [0.0, 0.0, 4.406], [0.0, 4.002, 4.406], [0.0, 8.004, 4.406], [-6.014, 3.985, 5.78], [2.026, 3.992, 5.726], [1.989, 8.002, 5.729], [-1.977, 3.975, 5.688], [-2.014, 8.035, 5.739], [-2.504, 6.008, 7.146], [-5.492, 6.007, 7.3], [1.743, 6.0, 7.255], [-2.669, 2.009, 7.166], [-1.655, 9.978, 7.412], [0.127, 5.575, 9.245], [-2.503, 4.669, 9.42], [-4.68, 10.705, 9.547], [-0.598, 8.635, 9.645], [-5.606, 3.734, 9.629], [-1.629, 1.759, 9.566], [-3.636, 7.677, 9.637], [-6.705, 6.769, 9.573], [-2.612, 9.721, 10.535], [-7.649, 4.69, 10.615], [-3.654, 2.683, 10.701], [-5.608, 8.689, 10.674], [1.388, 7.752, 10.725], [-4.691, 5.719, 10.685], [-1.681, 6.767, 10.779], [-0.602, 3.609, 10.861], [0.374, 5.698, 12.294], [-2.65, 4.696, 12.316], [-5.638, 3.689, 12.322], [-0.65, 8.694, 12.331], [-3.654, 7.712, 12.31], [-4.623, 10.696, 12.301], [-1.652, 1.665, 12.332], [-6.613, 6.68, 12.333], [-2.642, 9.69, 13.816], [-7.643, 4.689, 13.841], [-3.636, 2.692, 13.865], [-5.649, 8.697, 13.853], [1.353, 7.681, 13.857], [-1.636, 6.681, 13.875], [-4.637, 5.698, 13.858], [-0.639, 3.696, 13.888], [-3.64, 7.687, 15.418], [-2.645, 4.685, 15.414], [0.358, 5.686, 15.413], [-6.64, 6.69, 15.414], [-5.643, 3.684, 15.406], [-0.641, 8.688, 15.412], [-1.64, 1.682, 15.395], [-4.647, 10.686, 15.416], [-5.65, 8.683, 17.009], [-4.648, 5.685, 17.004], [-1.644, 6.684, 17.016], [-0.643, 3.686, 17.018], [-7.648, 4.683, 17.0], [-2.65, 9.685, 16.985], [-3.643, 2.68, 17.004], [1.358, 7.681, 17.005]]}}], "notes_on_the_results": {"notes": ["in cell 1 the two interfaces together are rich in the semiconductor's anions, as the search could choose among a face's endings and add atoms; a real contact with fewer to draw on could have another barrier", "the search could add or remove atoms at the chemical potentials given, as if from a reservoir, and the interface energy includes what that gained; had the two crystals been their only source, with pure elements left over or the alloy's proportions shifted, the same cells would give 0.83 J/m², or less if those elements reacted in turn", "along (001) this ordered alloy is a stack of pure planes, and the search tried only three of each face's four endings, so which parent compound's layer meets the contact, and a surplus of up to a plane, may come from that limit or from only a slight preference"]}, "run_times": ["structure search with the learned potential PET-MAD, 4 runs (88 to 154 atoms): 336 to 668 s each on 16 vCPUs (AMD EPYC, Intel Xeon).", "r²SCAN relaxation in our DFT code (143 atoms): 147 s on 16 vCPUs (AMD EPYC).", "r²SCAN single point in our DFT code (143 atoms): 810 s on 16 vCPUs (AMD EPYC)."]}